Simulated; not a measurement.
{"material": "amorphous Ta₀.₆Nb₀.₄O₂.₅ on Si₃Ge", "family": "amorphous insulators on silicon, germanium and other cubic channels", "design": {"channel": "Si3Ge", "host": "Ta", "guest": "Nb", "share": 0.4, "nitrogen": 0}, "what": "one periodic stack of amorphous Ta₀.₆Nb₀.₄O₂.₅ and Si₃Ge(001), with two interfaces", "formula": "Nb13Ta19Ge24O96Si64", "method": "A stack is periodic, with two abrupt interfaces on Si₃Ge(001), and has no native oxide, interlayer, hydrogen or fixed charge. The insulator has just enough extra anions to take the electrons of the faces' cut bonds. The channel is an unstrained, ordered cell of eight atoms, and not a random alloy. The insulator was melted and quenched between the faces by the learned potential PET-MAD, with every mass set to 25 u, under restraints that keep the channel whole, its back bonds free of anions, the anions apart and the film unpolarised. Then r²SCAN relaxed it for up to about eight steps at one k-point, with the channel's inner planes held, and lined up the two sides by the potentials at their atoms. The insulator's edges are medians over 6 cells of the glass alone, which PET-MAD quenched and r²SCAN relaxed. They are from PBE0 with 1/ε∞ of exact exchange, in one snapshot of PET-MAD's zero-point and 300 K vibrations. The channel's edges are HSE06's at r²SCAN's lattice, with the valence edge raised as spin–orbit coupling raises r²SCAN's. The code is our DFT code, but for the channel's lattice and spin–orbit shift and the glass's ε∞, which are VASP's.", "check_against_measurements": {"summary": "This method failed its check, against internal photoemission from one group on 12 channels and photoemission from seven groups on silicon. Between channels, a change in the insulator's conduction edge over the channel's valence edge was 0.68 eV off (root mean square), where 0.5 was allowed and predicting no change gives 0.70. A change of insulator was 0.69 eV off for electrons, against 0.64, and 0.87 for holes, against 0.92. Without silica, both were about twice as far off as predicting no change. Against internal photoemission, the conduction edges of insulators other than silica lay 0.5 eV too low on silicon, on average, and 0.5 eV too high on germanium. Barriers for holes were 0.7 eV too high on average, and Al₂O₃'s and HfO₂'s on silicon 0.9 to 2.3 eV too high. Nine of the alloy channels weren't compared, SiGe among them. The channel's gap, which the barrier for electrons subtracts, is unchecked, as are the density, the permittivity and the bonds.", "properties": {}}, "caveats": ["The potential feels no long-range field, and it sets where the ions near the interface end up, and so the interface's dipole. Melting eight pairs again in r²SCAN moved their mean barriers by up to 0.7 eV, and the standard errors leave that out.", "A stack has a gap if r²SCAN gives it over 0.3 eV at its one k-point. The others are averaged in, and the mean is unsound if they are the majority.", "By our own rule, a cell is partly crystallised if its cations' strongest Bragg peak is over half a perfect crystal's. Glassy ones have 0.15 to 0.4 of it, and some lie between.", "The hybrid's gaps of these glasses can miss those of real films by about 2 eV either way. Silica's is 9.9 eV against a measured 8.9 (Afanas'ev and Stesmans, 2000)."], "against_photoemission": "This very pair wasn't compared. In the check's Ta₂O₅ on Si, the barrier for holes is 0.53 eV above one group's measured value. This design may miss by another amount.", "this_stack": {"electron_barrier_ev": 0.471, "hole_barrier_ev": 4.045, "r2scan_gap_at_one_k_point_ev": 0.066}, "mean_of_all_stacks": {"electron_barrier_ev": 0.557, "hole_barrier_ev": 3.958, "percent_with_a_gap": 70.0}, "partly_crystallised": false, "strongest_bragg_peak_of_the_cations": 0.206, "mean_atom_of_the_channel_faces": {"bonds_to_insulator_anions": 2.125, "bonds_to_insulator_cations": 0.0, "bonds_along_the_face": 0.0, "share_with_under_four_bonds": 0.0}, "largest_force_left_ev_angstrom": 0.112, "quench_ps": 13.8, "structure_from_learned_potential": {"lattice_angstrom": [[10.99, 0.0, 0.0], [0.0, 10.99, 0.0], [0.0, 0.0, 34.793]], "sites_fractional": [["Si", 0.0384, 0.015, 0.3902], ["Si", 0.2398, 0.2161, 0.3923], ["Si", 0.9622, 0.4452, 0.4001], ["Si", 0.2786, 0.7723, 0.3966], ["Si", 0.4658, 0.9885, 0.3949], ["Si", 0.8009, 0.2081, 0.4196], ["Si", 0.5415, 0.5103, 0.3956], ["Si", 0.7244, 0.7313, 0.3982], ["Ge", 0.121, 0.3667, 0.3591], ["Si", 0.3744, 0.1206, 0.3503], ["Ge", 0.1342, 0.8642, 0.3533], ["Si", 0.3864, 0.622, 0.3601], ["Ge", 0.6429, 0.3618, 0.356], ["Si", 0.8748, 0.1247, 0.3595], ["Ge", 0.6163, 0.8721, 0.3587], ["Si", 0.8701, 0.6139, 0.361], ["Si", 0.9952, 0.2476, 0.3171], ["Ge", 0.249, 0.9967, 0.3125], ["Si", 0.9952, 0.7404, 0.3182], ["Ge", 0.2509, 0.5013, 0.3192], ["Si", 0.503, 0.2528, 0.3158], ["Ge", 0.7486, 0.9991, 0.3185], ["Si", 0.4971, 0.7476, 0.3166], ["Ge", 0.7507, 0.5004, 0.3155], ["Si", 0.1236, 0.1264, 0.2764], ["Si", 0.3764, 0.3736, 0.2764], ["Si", 0.1236, 0.6264, 0.2764], ["Si", 0.3764, 0.8736, 0.2764], ["Si", 0.6236, 0.1264, 0.2764], ["Si", 0.8764, 0.3736, 0.2764], ["Si", 0.6236, 0.6264, 0.2764], ["Si", 0.8764, 0.8736, 0.2764], ["Si", 0.9986, 0.0014, 0.2378], ["Si", 0.2514, 0.2486, 0.2378], ["Si", 0.9986, 0.5014, 0.2378], ["Si", 0.2514, 0.7486, 0.2378], ["Si", 0.4986, 0.0014, 0.2378], ["Si", 0.7514, 0.2486, 0.2378], ["Si", 0.4986, 0.5014, 0.2378], ["Si", 0.7514, 0.7486, 0.2378], ["Ge", 0.1236, 0.3736, 0.1983], ["Si", 0.3764, 0.1264, 0.1983], ["Ge", 0.1236, 0.8736, 0.1983], ["Si", 0.3764, 0.6264, 0.1983], ["Ge", 0.6236, 0.3736, 0.1983], ["Si", 0.8764, 0.1264, 0.1983], ["Ge", 0.6236, 0.8736, 0.1983], ["Si", 0.8764, 0.6264, 0.1983], ["Si", 0.9986, 0.2486, 0.1579], ["Ge", 0.2514, 0.0014, 0.1579], ["Si", 0.9986, 0.7486, 0.1579], ["Ge", 0.2514, 0.5014, 0.1579], ["Si", 0.4986, 0.2486, 0.1579], ["Ge", 0.7514, 0.0014, 0.1579], ["Si", 0.4986, 0.7486, 0.1579], ["Ge", 0.7514, 0.5014, 0.1579], ["Si", 0.1236, 0.1264, 0.1185], ["Si", 0.3764, 0.3736, 0.1185], ["Si", 0.1236, 0.6264, 0.1185], ["Si", 0.3764, 0.8736, 0.1185], ["Si", 0.6236, 0.1264, 0.1185], ["Si", 0.8764, 0.3736, 0.1185], ["Si", 0.6236, 0.6264, 0.1185], ["Si", 0.8764, 0.8736, 0.1185], ["Si", 0.9916, 0.0068, 0.0795], ["Si", 0.2477, 0.255, 0.0782], ["Si", 0.9975, 0.5075, 0.0773], ["Si", 0.2434, 0.7536, 0.0793], ["Si", 0.4913, 0.0076, 0.0804], ["Si", 0.7437, 0.2565, 0.0799], ["Si", 0.494, 0.5063, 0.0832], ["Si", 0.7515, 0.7496, 0.0788], ["Ge", 0.1222, 0.3826, 0.0366], ["Si", 0.3753, 0.1328, 0.039], ["Ge", 0.1085, 0.8718, 0.0398], ["Si", 0.3772, 0.6312, 0.0442], ["Ge", 0.5994, 0.3706, 0.0436], ["Si", 0.8697, 0.1396, 0.0403], ["Ge", 0.6121, 0.877, 0.0439], ["Si", 0.8783, 0.633, 0.0355], ["Si", 0.0072, 0.2422, 0.9989], ["Ge", 0.2162, 0.0247, 0.0034], ["Si", 0.9662, 0.7876, 0.9933], ["Ge", 0.286, 0.4933, 0.9988], ["Si", 0.484, 0.2536, 0.994], ["Ge", 0.7466, 0.9951, 0.0053], ["Si", 0.5084, 0.7383, 0.0042], ["Ge", 0.7134, 0.5195, 0.0063], ["Nb", 0.6719, 0.4674, 0.9064], ["Nb", 0.6829, 0.9284, 0.7687], ["O", 0.7968, 0.9545, 0.5858], ["O", 0.4938, 0.4268, 0.4318], ["O", 0.993, 0.5536, 0.9334], ["O", 0.8011, 0.0714, 0.6581], ["O", 0.4394, 0.1801, 0.9501], ["O", 0.2113, 0.717, 0.4364], ["O", 0.4342, 0.8377, 0.8911], ["O", 0.262, 0.1596, 0.8949], ["Ta", 0.9327, 0.6744, 0.8981], ["Ta", 0.6235, 0.145, 0.9301], ["O", 0.2061, 0.815, 0.7873], ["O", 0.6159, 0.6444, 0.9955], ["O", 0.358, 0.6134, 0.8616], ["O", 0.9683, 0.5936, 0.7553], ["Ta", 0.1279, 0.8989, 0.916], ["O", 0.9443, 0.3048, 0.9616], ["O", 0.6671, 0.2524, 0.4352], ["O", 0.6006, 0.3178, 0.9083], ["O", 0.9867, 0.4583, 0.5952], ["Nb", 0.5122, 0.9257, 0.8543], ["O", 0.6758, 0.0114, 0.9599], ["O", 0.7459, 0.7646, 0.7739], ["O", 0.8858, 0.6295, 0.846], ["O", 0.3972, 0.3564, 0.7374], ["O", 0.6215, 0.413, 0.555], ["Ta", 0.5539, 0.3305, 0.7163], ["O", 0.2334, 0.2922, 0.8289], ["O", 0.3825, 0.3644, 0.9804], ["O", 0.9661, 0.7473, 0.4738], ["Ta", 0.1242, 0.6661, 0.7649], ["O", 0.1487, 0.9208, 0.649], ["O", 0.5265, 0.6104, 0.7882], ["O", 0.5622, 0.497, 0.718], ["O", 0.1493, 0.0496, 0.8027], ["O", 0.1642, 0.3436, 0.9411], ["Nb", 0.0561, 0.597, 0.5675], ["O", 0.5339, 0.5957, 0.9093], ["O", 0.56, 0.057, 0.6292], ["O", 0.0094, 0.0582, 0.7091], ["Ta", 0.9196, 0.8991, 0.5482], ["O", 0.7866, 0.8887, 0.5122], ["O", 0.014, 0.7866, 0.9479], ["O", 0.1737, 0.6454, 0.595], ["O", 0.7911, 0.483, 0.7903], ["O", 0.1377, 0.1158, 0.4062], ["O", 0.9528, 0.7336, 0.5607], ["O", 0.3698, 0.8826, 0.4107], ["Ta", 0.5383, 0.2807, 0.5503], ["O", 0.0158, 0.2448, 0.879], ["O", 0.9953, 0.9656, 0.5048], ["O", 0.4987, 0.0822, 0.4301], ["Ta", 0.4166, 0.1579, 0.6317], ["O", 0.4372, 0.7743, 0.9651], ["O", 0.885, 0.2575, 0.7518], ["O", 0.8397, 0.4248, 0.8935], ["O", 0.9847, 0.7793, 0.7957], ["O", 0.2221, 0.9648, 0.9554], ["Nb", 0.9999, 0.3912, 0.9151], ["Nb", 0.5281, 0.6287, 0.8416], ["O", 0.1922, 0.9577, 0.8656], ["O", 0.4812, 0.2597, 0.4981], ["Nb", 0.1298, 0.9432, 0.7023], ["O", 0.0886, 0.7942, 0.7212], ["O", 0.1197, 0.5755, 0.5157], ["O", 0.6146, 0.772, 0.8492], ["Ta", 0.8707, 0.9276, 0.464], ["O", 0.859, 0.8851, 0.9939], ["O", 0.3605, 0.4688, 0.8001], ["O", 0.4041, 0.065, 0.8308], ["O", 0.237, 0.5664, 0.7394], ["O", 0.626, 0.2285, 0.9814], ["O", 0.7864, 0.702, 0.9148], ["O", 0.3236, 0.0433, 0.5901], ["O", 0.8264, 0.0911, 0.4498], ["O", 0.4303, 0.8411, 0.8104], ["O", 0.8109, 0.2238, 0.8315], ["Ta", 0.2528, 0.126, 0.8403], ["Nb", 0.3737, 0.8594, 0.7604], ["O", 0.7214, 0.4763, 0.9576], ["O", 0.7116, 0.2578, 0.6981], ["Ta", 0.7222, 0.0828, 0.6096], ["Nb", 0.4072, 0.5286, 0.7529], ["Ta", 0.7767, 0.3124, 0.7883], ["O", 0.9496, 0.2803, 0.6695], ["O", 0.0474, 0.9755, 0.5793], ["Ta", 0.967, 0.3008, 0.6179], ["O", 0.3251, 0.2551, 0.4288], ["O", 0.0254, 0.8073, 0.8723], ["Nb", 0.2471, 0.4674, 0.8436], ["O", 0.2776, 0.971, 0.7281], ["O", 0.0975, 0.2065, 0.6036], ["O", 0.1071, 0.138, 0.9899], ["O", 0.3034, 0.5678, 0.9536], ["O", 0.6388, 0.5047, 0.8506], ["O", 0.7701, 0.8188, 0.4335], ["O", 0.3981, 0.7183, 0.7364], ["Ta", 0.3805, 0.684, 0.9206], ["O", 0.1512, 0.5801, 0.8114], ["O", 0.2635, 0.1314, 0.6544], ["O", 0.3541, 0.3948, 0.8869], ["Ta", 0.0746, 0.9021, 0.824], ["Ta", 0.314, 0.2898, 0.9251], ["O", 0.653, 0.9857, 0.8161], ["Nb", 0.495, 0.2551, 0.4448], ["Ta", 0.1718, 0.0444, 0.6108], ["O", 0.9991, 0.9333, 0.4268], ["Ta", 0.0875, 0.6444, 0.4661], ["O", 0.7784, 0.035, 0.7402], ["O", 0.8302, 0.2254, 0.5997], ["O", 0.6309, 0.6208, 0.4122], ["O", 0.7813, 0.1544, 0.9074], ["O", 0.2245, 0.7547, 0.9119], ["O", 0.5319, 0.9344, 0.7453], ["Nb", 0.8496, 0.1588, 0.7043], ["O", 0.5562, 0.0514, 0.8898], ["O", 0.4814, 0.2557, 0.6709], ["O", 0.1101, 0.4625, 0.8758], ["O", 0.4218, 0.2749, 0.5918], ["Nb", 0.9074, 0.1214, 0.8736], ["O", 0.9955, 0.018, 0.9091], ["O", 0.6411, 0.1542, 0.564], ["O", 0.622, 0.2833, 0.7672], ["Ta", 0.8561, 0.6461, 0.7934], ["O", 0.0262, 0.517, 0.4374], ["O", 0.8874, 0.3331, 0.4216], ["O", 0.9362, 0.0002, 0.833]]}, "structure_after_r2scan": {"lattice_angstrom": [[10.99, 0.0, 0.0], [0.0, 10.99, 0.0], [0.0, 0.0, 34.793]], "sites_fractional": [["Si", 0.0437, 0.0144, 0.3892], ["Si", 0.244, 0.2152, 0.3906], ["Si", 0.966, 0.4455, 0.3985], ["Si", 0.2843, 0.7716, 0.3948], ["Si", 0.469, 0.9889, 0.3926], ["Si", 0.8054, 0.2073, 0.4175], ["Si", 0.5455, 0.51, 0.394], ["Si", 0.7287, 0.7289, 0.3966], ["Ge", 0.125, 0.3671, 0.3586], ["Si", 0.3772, 0.1203, 0.3488], ["Ge", 0.1359, 0.8617, 0.3528], ["Si", 0.3896, 0.6206, 0.3593], ["Ge", 0.6461, 0.3602, 0.3554], ["Si", 0.8794, 0.121, 0.3589], ["Ge", 0.6201, 0.8718, 0.3582], ["Si", 0.8727, 0.6117, 0.3603], ["Si", 0.9967, 0.2477, 0.3169], ["Ge", 0.2493, 0.9965, 0.312], ["Si", 0.9958, 0.7398, 0.3175], ["Ge", 0.2522, 0.5023, 0.3184], ["Si", 0.5044, 0.2547, 0.3151], ["Ge", 0.7503, 0.9997, 0.3177], ["Si", 0.4986, 0.7484, 0.3162], ["Ge", 0.7508, 0.5009, 0.3147], ["Si", 0.1236, 0.1264, 0.2764], ["Si", 0.3764, 0.3736, 0.2764], ["Si", 0.1236, 0.6264, 0.2764], ["Si", 0.3764, 0.8736, 0.2764], ["Si", 0.6236, 0.1264, 0.2764], ["Si", 0.8764, 0.3736, 0.2764], ["Si", 0.6236, 0.6264, 0.2764], ["Si", 0.8764, 0.8736, 0.2764], ["Si", 0.9986, 0.0014, 0.2378], ["Si", 0.2514, 0.2486, 0.2378], ["Si", 0.9986, 0.5014, 0.2378], ["Si", 0.2514, 0.7486, 0.2378], ["Si", 0.4986, 0.0014, 0.2378], ["Si", 0.7514, 0.2486, 0.2378], ["Si", 0.4986, 0.5014, 0.2378], ["Si", 0.7514, 0.7486, 0.2378], ["Ge", 0.1236, 0.3736, 0.1983], ["Si", 0.3764, 0.1264, 0.1983], ["Ge", 0.1236, 0.8736, 0.1983], ["Si", 0.3764, 0.6264, 0.1983], ["Ge", 0.6236, 0.3736, 0.1983], ["Si", 0.8764, 0.1264, 0.1983], ["Ge", 0.6236, 0.8736, 0.1983], ["Si", 0.8764, 0.6264, 0.1983], ["Si", 0.9986, 0.2486, 0.1579], ["Ge", 0.2514, 0.0014, 0.1579], ["Si", 0.9986, 0.7486, 0.1579], ["Ge", 0.2514, 0.5014, 0.1579], ["Si", 0.4986, 0.2486, 0.1579], ["Ge", 0.7514, 0.0014, 0.1579], ["Si", 0.4986, 0.7486, 0.1579], ["Ge", 0.7514, 0.5014, 0.1579], ["Si", 0.1236, 0.1264, 0.1185], ["Si", 0.3764, 0.3736, 0.1185], ["Si", 0.1236, 0.6264, 0.1185], ["Si", 0.3764, 0.8736, 0.1185], ["Si", 0.6236, 0.1264, 0.1185], ["Si", 0.8764, 0.3736, 0.1185], ["Si", 0.6236, 0.6264, 0.1185], ["Si", 0.8764, 0.8736, 0.1185], ["Si", 0.9942, 0.005, 0.0798], ["Si", 0.2524, 0.2509, 0.0778], ["Si", 0.0027, 0.5033, 0.0777], ["Si", 0.2473, 0.7497, 0.0795], ["Si", 0.4945, 0.0038, 0.0801], ["Si", 0.7463, 0.2535, 0.0798], ["Si", 0.4987, 0.5016, 0.0829], ["Si", 0.7528, 0.7488, 0.0791], ["Ge", 0.1272, 0.3782, 0.036], ["Si", 0.3803, 0.1274, 0.0376], ["Ge", 0.1141, 0.8708, 0.0407], ["Si", 0.3816, 0.6263, 0.0438], ["Ge", 0.607, 0.3698, 0.0425], ["Si", 0.8722, 0.1354, 0.0397], ["Ge", 0.6154, 0.8748, 0.0424], ["Si", 0.8839, 0.6305, 0.0373], ["Si", 0.0141, 0.234, 0.9995], ["Ge", 0.2207, 0.019, 0.0029], ["Si", 0.9717, 0.7847, 0.9969], ["Ge", 0.2954, 0.483, 0.9993], ["Si", 0.4971, 0.2483, 0.9951], ["Ge", 0.7547, 0.9891, 0.0043], ["Si", 0.5173, 0.7281, 0.0044], ["Ge", 0.7254, 0.5169, 0.0073], ["Nb", 0.6866, 0.4774, 0.9099], ["Nb", 0.7036, 0.9271, 0.7682], ["O", 0.8222, 0.9674, 0.5824], ["O", 0.4993, 0.4257, 0.4304], ["O", 0.0315, 0.5454, 0.9301], ["O", 0.8237, 0.0738, 0.6552], ["O", 0.4544, 0.1706, 0.9493], ["O", 0.2202, 0.714, 0.4346], ["O", 0.4476, 0.8263, 0.8918], ["O", 0.2789, 0.1461, 0.8931], ["Ta", 0.9365, 0.6319, 0.8914], ["Ta", 0.636, 0.1426, 0.9285], ["O", 0.2252, 0.8031, 0.7887], ["O", 0.6269, 0.6383, 0.9936], ["O", 0.3837, 0.5982, 0.8649], ["O", 0.997, 0.5809, 0.7518], ["Ta", 0.1312, 0.8757, 0.9187], ["O", 0.9559, 0.2973, 0.9605], ["O", 0.6725, 0.2499, 0.4342], ["O", 0.631, 0.318, 0.9084], ["O", 0.0261, 0.4534, 0.5957], ["Nb", 0.5308, 0.9069, 0.8558], ["O", 0.6894, 0.0092, 0.9577], ["O", 0.7711, 0.7651, 0.7671], ["O", 0.888, 0.619, 0.8378], ["O", 0.4307, 0.3517, 0.7429], ["O", 0.6194, 0.4218, 0.5501], ["Ta", 0.5791, 0.3194, 0.7138], ["O", 0.2698, 0.2768, 0.8265], ["O", 0.3924, 0.3549, 0.9793], ["O", 0.9796, 0.7508, 0.4728], ["Ta", 0.1503, 0.6536, 0.7653], ["O", 0.1748, 0.9099, 0.649], ["O", 0.5741, 0.6028, 0.7788], ["O", 0.5798, 0.4858, 0.7102], ["O", 0.1552, 0.0377, 0.804], ["O", 0.1789, 0.3331, 0.94], ["Nb", 0.0809, 0.597, 0.5668], ["O", 0.5477, 0.5731, 0.9194], ["O", 0.5822, 0.0593, 0.627], ["O", 0.0266, 0.045, 0.707], ["Ta", 0.9329, 0.8922, 0.5458], ["O", 0.8002, 0.8743, 0.511], ["O", 0.032, 0.7776, 0.9535], ["O", 0.2014, 0.655, 0.5911], ["O", 0.8075, 0.4723, 0.7836], ["O", 0.1418, 0.116, 0.4048], ["O", 0.9691, 0.7265, 0.5601], ["O", 0.373, 0.8837, 0.4086], ["Ta", 0.5478, 0.2825, 0.548], ["O", 0.0291, 0.236, 0.8796], ["O", 0.0003, 0.9716, 0.5039], ["O", 0.5045, 0.082, 0.4277], ["Ta", 0.4331, 0.1524, 0.6297], ["O", 0.4462, 0.7635, 0.9648], ["O", 0.9136, 0.253, 0.749], ["O", 0.8726, 0.4478, 0.8899], ["O", 0.0067, 0.7619, 0.7933], ["O", 0.2273, 0.9543, 0.9547], ["Nb", 0.0203, 0.379, 0.9162], ["Nb", 0.5368, 0.618, 0.8323], ["O", 0.1984, 0.9417, 0.8661], ["O", 0.4868, 0.2538, 0.497], ["Nb", 0.1537, 0.9331, 0.7026], ["O", 0.1172, 0.7827, 0.7201], ["O", 0.1344, 0.5793, 0.514], ["O", 0.6277, 0.755, 0.8508], ["Ta", 0.8771, 0.9262, 0.4621], ["O", 0.8623, 0.8778, 0.9903], ["O", 0.4021, 0.4935, 0.8029], ["O", 0.4114, 0.0278, 0.8261], ["O", 0.269, 0.558, 0.7385], ["O", 0.6371, 0.2239, 0.9797], ["O", 0.7944, 0.6663, 0.9118], ["O", 0.3463, 0.0345, 0.5893], ["O", 0.8323, 0.0892, 0.448], ["O", 0.4537, 0.8028, 0.8114], ["O", 0.8389, 0.2132, 0.8284], ["Ta", 0.2686, 0.1045, 0.8394], ["Nb", 0.3933, 0.8557, 0.7637], ["O", 0.7506, 0.4652, 0.9592], ["O", 0.7343, 0.2562, 0.6954], ["Ta", 0.7433, 0.0922, 0.6072], ["Nb", 0.4389, 0.5234, 0.7504], ["Ta", 0.8014, 0.3011, 0.7854], ["O", 0.9766, 0.2775, 0.6694], ["O", 0.078, 0.9542, 0.5763], ["Ta", 0.992, 0.2976, 0.6179], ["O", 0.33, 0.2551, 0.427], ["O", 0.0331, 0.7776, 0.8724], ["Nb", 0.2744, 0.4479, 0.8439], ["O", 0.294, 0.9673, 0.7306], ["O", 0.1075, 0.1854, 0.6027], ["O", 0.1118, 0.1308, 0.9873], ["O", 0.3074, 0.556, 0.9531], ["O", 0.6408, 0.5054, 0.8515], ["O", 0.7778, 0.8173, 0.4316], ["O", 0.4169, 0.7236, 0.7362], ["Ta", 0.3912, 0.6685, 0.9216], ["O", 0.1785, 0.5609, 0.8094], ["O", 0.282, 0.1238, 0.6526], ["O", 0.3767, 0.3768, 0.8873], ["Ta", 0.0834, 0.8848, 0.8258], ["Ta", 0.3291, 0.2736, 0.9252], ["O", 0.6752, 0.9699, 0.8171], ["Nb", 0.4995, 0.2543, 0.4432], ["Ta", 0.1917, 0.0281, 0.609], ["O", 0.0082, 0.9332, 0.4266], ["Ta", 0.0963, 0.6427, 0.4644], ["O", 0.7945, 0.0369, 0.7388], ["O", 0.8446, 0.24, 0.6005], ["O", 0.6345, 0.6203, 0.411], ["O", 0.794, 0.144, 0.9037], ["O", 0.2387, 0.7437, 0.9109], ["O", 0.5483, 0.9347, 0.7479], ["Nb", 0.8768, 0.1527, 0.703], ["O", 0.5669, 0.0442, 0.8882], ["O", 0.4935, 0.2474, 0.6714], ["O", 0.1365, 0.447, 0.8727], ["O", 0.4353, 0.2726, 0.5911], ["Nb", 0.9227, 0.1081, 0.8727], ["O", 0.0041, 0.0012, 0.907], ["O", 0.6616, 0.1649, 0.5617], ["O", 0.6482, 0.2677, 0.7648], ["Ta", 0.8719, 0.6359, 0.7857], ["O", 0.0289, 0.5178, 0.4359], ["O", 0.8929, 0.3317, 0.4198], ["O", 0.9438, 0.9793, 0.8324]]}, "definitions": "The barrier for holes is the channel's valence edge less the insulator's, and that for electrons is the insulator's conduction edge less the channel's. By our own rule, the glass's valence edge passes over one filled level for every 20 anions, which in oxides usually puts it 0.2 to 0.7 eV under the highest, and with nitrogen can put it further. Its conduction edge passes over up to as many empty levels that are spread over fewer than ten atoms.", "run_times": ["r²SCAN and HSE06 on the channel's crystal in our DFT code (8 atoms): 120 s on 16 vCPUs (Intel Xeon).", "melt, quench and vibrations of the glass with PET-MAD, 6 runs (98 atoms): 1,461 to 2,230 s each on 4 vCPUs (AMD EPYC).", "r²SCAN relaxation of the glass in our DFT code, 6 runs (98 atoms): 199 to 407 s each on 16 vCPUs (AMD EPYC).", "levels of the glass in our DFT code, once with HSE06 and twice with dielectric-dependent PBE0, 6 runs (98 atoms): 219 to 662 s each on 16 vCPUs (AMD EPYC, Intel Xeon).", "melt and quench of the insulator on the channel with PET-MAD, 10 runs (216 atoms): 791 to 1,218 s each on 16 vCPUs (AMD EPYC, Intel Xeon).", "r²SCAN relaxation of the stack in our DFT code, 10 runs (216 atoms): 225 to 637 s each on 16 vCPUs (AMD EPYC, Intel Xeon)."]}